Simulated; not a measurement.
{"material": "amorphous SiO₂/largely crystalline HfO₂ with an oxide layer of 50% Li and 50% P", "family": "dipole layers between amorphous silica and largely crystalline hafnia", "design": {"dopant": "Li", "codopant": "P", "share": 50}, "added_cations_1e14_per_cm2": {"Li": 3.63, "P": 3.63}, "method": "Learned potentials made this structure. NEP89 quenched the two films, and PET-MAD relaxed them, and then, with every mass set to 25 u, melted the middle of the stack at 5000 K, held it at 3200 K for 4.5 ps, cooled it to 1400 K in 9 ps and then to 100 K, and relaxed it. r²SCAN at 500 eV (PAW, Γ point, dipole correction) then relaxed it for up to 12 steps, towards 0.12 eV/Å. Atoms tagged 0 stayed where the potentials put them, and those tagged 2 moved as one body. The undoped stacks' and crystalline oxides' values were calculated beforehand in the DFT code, with the same PAW files. A threshold shift is the vacuum step of a blank, which is the same stack with a layer of HfO₂, less this stack's. In trials with P alone, no chain of bonds joined the silica to the hafnia in 3 of 16 cells. The shift of such a cell is that of two separate faces with the oxide between them, and not of a bonded gate stack.", "check_against_measurements": "This method missed its check: for six elements, differences between mean shifts were 0.32 V off, where 0.25 was allowed and predicting no change gives 0.44. That supports a large change's direction, and not its size. The other quantities are unchecked. No measured shift was compared for Li. No measured shift was compared for P.", "limits": "There is no silicon channel, gate metal or fixed charge, and the layer was put at the interface by hand. The potentials have no explicit long-range electrostatics. PET-MAD's energies favour large dipoles more than r²SCAN's do, so it probably exaggerates differences between layers. The slab's free faces can set its gap. The melt's height is fixed by an assumed volume for each oxide, which the added thickness mostly repeats.", "note": "This is one small glass. Its step scatters from glass to glass by 0.6 to 1.2 V, depending on the layer, so only the mean of many is a prediction. A state's shares are as the DFT code divides it among the atoms, and another division would give other shares.", "zero_of_the_shifts": "The blank only adds HfO₂ to HfO₂, which should shift nothing, yet its vacuum step lies 0.26 ± 0.05 V from that of the stack with no layer, for an unknown cause. So the zero of these shifts is unsure by about that much, and those from the blank were mostly more negative than the measured ones.", "threshold_shift_of_all_cells_V": {"mean": -0.717, "standard_error": 0.1, "cells": 127, "mean_from_the_stack_with_no_layer": -0.445}, "r2SCAN": {"vacuum_step_hafnia_less_silica_eV": -0.801, "slab_gap_eV": 4.413, "highest_filled_state_shares": {"O": 0.96, "Si": 0.0, "Hf": 0.04, "P": 0.0, "Li": 0.0}, "lowest_empty_state_shares": {"O": 0.38, "Si": 0.0, "Hf": 0.62, "P": 0.0, "Li": 0.0}, "threshold_shift_V": -0.206, "largest_force_left_eV_per_angstrom": 0.356, "dopants": {"Li": {"effective_coordination_number": 2.83, "oxygen_bond_angstrom": 1.954, "share_of_its_oxygens_on_Si": 0.27, "share_of_its_oxygens_on_Hf": 0.36}, "P": {"effective_coordination_number": 3.89, "oxygen_bond_angstrom": 1.538, "share_of_its_oxygens_on_Si": 0.31, "share_of_its_oxygens_on_Hf": 0.44}}, "Si_O_Si_bridges": 42, "oxygens_on_one_Si": 12, "O_O_bonds": 0}, "structure_from_the_learned_potentials": {"cell_angstrom": [10.5, 10.5, 29.0], "elements": "O Si O Si O O O O O O Si O Si O O O O Si O Si O O O Si O O Si O O O O Si Si Si O O Si O Si O O O O O O O Si Si Si O Si O Si Si O Si O O O O Si O Si Si O O O O O O Si O O Hf O O Hf Hf Hf Hf O Hf O O Hf O Hf Hf Hf Hf O Hf O O O Hf O O Hf Hf O O O O O O O O O O O Hf Hf O O O O O Hf O Hf Hf O Hf Hf O O O Hf O O O O O O O Hf O O O O O O O P O O O O Li Li Li O Li O O O O P P O O P O", "tags": "01110011101001001010010001100110000011100011000111010000011110111111101121121222211212222111122112211222212212121121222121121112222112111112121111111111111111111111", "positions_angstrom": [[3.092, 1.121, 7.618], [8.571, 8.332, 15.424], [5.284, 6.018, 9.908], [5.857, 9.187, 10.842], [2.183, 6.984, 5.827], [3.866, 6.94, 7.868], [1.656, 1.951, 9.849], [1.87, 8.004, 10.64], [2.365, 0.026, 11.66], [9.058, 6.115, 8.536], [2.673, 9.414, 10.484], [5.565, 9.463, 7.46], [1.804, 0.98, 8.584], [0.084, 6.058, 10.54], [3.583, 2.873, 5.804], [0.832, 9.074, 6.466], [6.476, 10.37, 11.744], [8.568, 6.41, 7.026], [2.037, 9.968, 9.13], [7.041, 9.083, 8.022], [3.903, 4.361, 8.101], [2.739, 5.009, 15.74], [1.005, 6.893, 8.139], [4.42, 4.039, 6.587], [9.868, 6.897, 6.137], [5.912, 7.861, 11.742], [5.202, 2.816, 10.997], [9.535, 0.22, 5.458], [8.294, 2.97, 8.087], [1.857, 2.587, 12.375], [4.296, 9.297, 10.422], [8.001, 0.454, 5.99], [0.483, 0.132, 6.192], [3.167, 1.306, 6.013], [6.786, 10.088, 5.252], [8.024, 4.979, 6.403], [4.715, 4.827, 12.924], [7.853, 6.447, 10.785], [9.063, 5.675, 10.064], [7.524, 7.674, 7.268], [7.779, 2.079, 5.812], [0.487, 0.898, 7.639], [6.891, 8.984, 9.606], [2.464, 4.824, 20.128], [7.997, 10.326, 7.52], [5.934, 3.531, 6.794], [3.774, 6.914, 6.223], [7.868, 2.933, 9.665], [2.487, 1.666, 11.259], [3.907, 9.987, 15.509], [7.532, 3.424, 6.736], [6.142, 5.449, 12.47], [3.947, 5.738, 8.974], [5.308, 9.598, 5.863], [4.627, 8.132, 5.512], [0.841, 7.464, 6.615], [4.285, 0.281, 5.446], [6.235, 3.18, 9.763], [4.059, 1.72, 10.703], [8.92, 6.93, 14.56], [7.355, 1.214, 11.932], [4.343, 5.45, 5.759], [1.354, 6.736, 9.735], [6.284, 6.399, 11.173], [8.161, 1.581, 10.543], [3.613, 5.938, 13.257], [4.3, 4.025, 11.572], [2.597, 5.703, 9.862], [10.434, 0.857, 14.479], [1.712, 0.873, 5.381], [3.641, 4.019, 16.58], [6.277, 2.391, 12.143], [3.756, 3.108, 21.741], [9.005, 10.214, 19.61], [2.016, 8.031, 15.456], [8.957, 8.354, 23.695], [2.13, 6.356, 14.553], [10.254, 3.103, 23.324], [2.342, 8.356, 22.223], [5.006, 3.104, 23.325], [6.477, 10.104, 21.933], [6.688, 1.356, 17.354], [7.645, 10.186, 18.091], [9.006, 6.602, 21.738], [1.08, 4.954, 18.556], [8.956, 1.356, 23.695], [10.254, 6.603, 23.323], [10.255, 10.102, 23.324], [7.591, 1.353, 22.22], [1.8, 10.223, 19.494], [4.925, 4.985, 19.555], [3.82, 3.161, 19.641], [5.428, 2.506, 18.601], [9.006, 10.102, 21.738], [3.708, 8.356, 23.699], [6.444, 4.527, 18.332], [2.457, 8.422, 20.152], [3.707, 4.86, 23.7], [2.341, 4.856, 22.224], [3.731, 6.776, 19.615], [5.3, 7.888, 19.564], [0.898, 4.854, 23.746], [3.707, 1.357, 23.698], [8.957, 4.855, 23.696], [1.229, 6.605, 21.935], [2.356, 6.598, 18.096], [9.007, 3.104, 21.737], [6.15, 8.353, 23.744], [10.318, 6.627, 18.359], [6.479, 3.103, 21.935], [2.699, 1.462, 20.03], [5.005, 10.103, 23.325], [6.516, 8.372, 18.063], [8.085, 8.315, 19.944], [6.15, 1.353, 23.746], [8.311, 1.222, 13.228], [1.228, 3.104, 21.936], [1.228, 10.106, 21.935], [7.592, 4.853, 22.22], [7.936, 1.399, 20.092], [2.341, 1.355, 22.224], [8.844, 6.376, 19.628], [7.322, 6.395, 18.186], [7.591, 8.354, 22.22], [0.966, 7.966, 17.2], [2.808, 3.663, 17.932], [0.198, 9.279, 18.767], [3.756, 10.105, 21.74], [5.005, 6.603, 23.324], [6.477, 6.603, 21.933], [3.757, 6.606, 21.74], [5.161, 10.332, 17.672], [8.56, 9.594, 14.347], [0.899, 8.354, 23.748], [10.471, 3.422, 17.918], [10.245, 4.771, 20.053], [9.32, 2.949, 19.547], [5.127, 4.568, 16.811], [7.843, 3.004, 17.865], [0.899, 1.353, 23.748], [4.585, 8.076, 17.097], [6.15, 4.852, 23.746], [7.744, 4.642, 20.034], [4.209, 1.417, 13.618], [9.875, 5.709, 14.821], [0.373, 6.103, 15.953], [3.558, 2.589, 15.736], [10.497, 1.141, 19.658], [2.653, 9.652, 17.686], [3.884, 10.149, 13.757], [9.279, 3.073, 16.393], [0.912, 4.186, 12.208], [8.796, 4.097, 10.339], [1.469, 1.656, 13.952], [8.347, 1.189, 15.811], [9.172, 4.428, 15.05], [7.16, 8.226, 16.129], [5.003, 3.768, 14.142], [4.696, 2.318, 14.691], [8.97, 0.603, 14.541], [5.886, 1.85, 15.524], [9.802, 8.629, 16.382], [4.06, 9.504, 16.897], [0.398, 5.651, 13.595]]}, "structure_after_r2SCAN": {"cell_angstrom": [10.5, 10.5, 29.0], "elements": "O Si O Si O O O O O O Si O Si O O O O Si O Si O O O Si O O Si O O O O Si Si Si O O Si O Si O O O O O O O Si Si Si O Si O Si Si O Si O O O O Si O Si Si O O O O O O Si O O Hf O O Hf Hf Hf Hf O Hf O O Hf O Hf Hf Hf Hf O Hf O O O Hf O O Hf Hf O O O O O O O O O O O Hf Hf O O O O O Hf O Hf Hf O Hf Hf O O O Hf O O O O O O O Hf O O O O O O O P O O O O Li Li Li O Li O O O O P P O O P O", "tags": "01110011101001001010010001100110000011100011000111010000011110111111101121121222211212222111122112211222212212121121222121121112222112111112121111111111111111111111", "positions_angstrom": [[3.092, 1.121, 7.618], [8.132, 8.036, 14.963], [5.279, 6.033, 9.894], [5.849, 9.166, 10.799], [2.183, 6.984, 5.827], [3.866, 6.94, 7.868], [1.646, 1.888, 9.896], [1.872, 7.973, 10.616], [2.441, -0.096, 11.641], [9.058, 6.115, 8.536], [2.698, 9.35, 10.411], [5.565, 9.463, 7.46], [1.804, 0.98, 8.584], [0.047, 6.109, 10.531], [3.583, 2.873, 5.804], [0.832, 9.074, 6.466], [6.39, 10.402, 11.659], [8.568, 6.41, 7.026], [2.035, 9.95, 9.095], [7.041, 9.083, 8.022], [3.903, 4.361, 8.101], [2.146, 4.659, 15.341], [1.005, 6.893, 8.139], [4.42, 4.039, 6.587], [9.868, 6.897, 6.137], [5.915, 7.872, 11.74], [5.172, 2.791, 10.917], [9.535, 0.22, 5.458], [8.294, 2.97, 8.087], [1.834, 2.331, 12.5], [4.313, 9.213, 10.292], [8.001, 0.454, 5.99], [0.483, 0.132, 6.192], [3.167, 1.306, 6.013], [6.786, 10.088, 5.252], [8.024, 4.979, 6.403], [4.508, 4.787, 12.803], [7.808, 6.372, 10.823], [9.045, 5.67, 10.071], [7.524, 7.674, 7.268], [7.779, 2.079, 5.812], [0.487, 0.898, 7.639], [6.923, 8.957, 9.6], [1.856, 4.512, 19.768], [7.997, 10.326, 7.52], [5.934, 3.531, 6.794], [3.774, 6.914, 6.223], [7.858, 2.926, 9.654], [2.499, 1.562, 11.3], [2.889, 10.129, 15.112], [7.532, 3.424, 6.736], [5.948, 5.464, 12.487], [3.947, 5.738, 8.974], [5.308, 9.598, 5.863], [4.627, 8.132, 5.512], [0.841, 7.464, 6.615], [4.285, 0.281, 5.446], [6.219, 3.156, 9.695], [4.052, 1.658, 10.673], [8.575, 6.677, 14.094], [7.295, 1.214, 11.886], [4.343, 5.45, 5.759], [1.338, 6.708, 9.727], [6.235, 6.387, 11.199], [8.149, 1.573, 10.523], [3.334, 5.828, 13.106], [4.227, 4.004, 11.406], [2.583, 5.684, 9.834], [10.244, 0.525, 14.496], [1.712, 0.873, 5.381], [3.104, 3.791, 16.251], [6.262, 2.436, 12.076], [3.189, 2.798, 21.397], [8.401, 9.824, 19.239], [1.432, 7.718, 15.097], [8.39, 8.045, 23.351], [1.652, 6.071, 14.173], [9.686, 2.794, 22.979], [1.775, 8.046, 21.878], [4.438, 2.794, 22.981], [5.91, 9.794, 21.589], [6.2, 1.093, 17.306], [6.957, 9.697, 17.741], [8.439, 6.293, 21.393], [0.488, 4.64, 18.176], [8.389, 1.047, 23.351], [9.686, 6.293, 22.979], [9.688, 9.793, 22.98], [7.023, 1.044, 21.876], [1.207, 9.927, 19.172], [4.339, 4.682, 19.298], [3.225, 2.877, 19.312], [4.89, 2.28, 18.358], [8.438, 9.793, 21.394], [3.14, 8.047, 23.354], [5.869, 4.301, 18.053], [1.872, 8.108, 19.803], [3.14, 4.551, 23.355], [1.774, 4.547, 21.88], [3.099, 6.434, 19.271], [4.598, 7.512, 18.78], [0.331, 4.544, 23.401], [3.14, 1.047, 23.354], [8.39, 4.546, 23.352], [0.661, 6.296, 21.59], [1.828, 6.275, 17.704], [8.44, 2.794, 21.393], [5.583, 8.043, 23.399], [9.796, 6.346, 18.066], [5.912, 2.794, 21.59], [2.113, 1.164, 19.684], [4.438, 9.793, 22.98], [5.83, 8.02, 17.308], [7.574, 7.994, 19.728], [5.582, 1.044, 23.402], [8.242, 1.156, 13.181], [0.661, 2.794, 21.592], [0.661, 9.796, 21.591], [7.024, 4.544, 21.876], [7.286, 1.052, 19.561], [1.773, 1.046, 21.88], [8.27, 6.111, 19.279], [6.781, 6.151, 17.774], [7.023, 8.045, 21.876], [0.416, 7.662, 16.859], [2.254, 3.358, 17.568], [-0.381, 8.979, 18.428], [3.189, 9.796, 21.396], [4.437, 6.294, 22.979], [5.91, 6.294, 21.589], [3.19, 6.297, 21.395], [4.467, 10.307, 17.129], [8.302, 9.39, 14.024], [0.332, 8.045, 23.403], [9.947, 3.062, 17.575], [9.654, 4.45, 19.67], [8.782, 2.625, 19.188], [4.51, 4.479, 16.574], [7.316, 2.825, 17.59], [0.332, 1.044, 23.403], [4.022, 8.131, 16.224], [5.582, 4.543, 23.401], [7.144, 4.42, 19.726], [4.329, 1.217, 13.447], [9.392, 5.391, 14.497], [-0.158, 5.777, 15.665], [3.258, 2.367, 15.41], [9.881, 0.813, 19.365], [2.071, 9.39, 17.347], [3.564, 10.076, 13.402], [8.674, 2.811, 16.09], [0.364, 3.446, 12.438], [8.803, 4.078, 10.332], [1.545, 1.101, 14.31], [8.049, 0.826, 15.71], [8.579, 4.182, 14.745], [6.63, 7.88, 15.458], [4.754, 3.673, 13.976], [4.546, 2.212, 14.514], [8.77, 0.344, 14.456], [5.671, 1.893, 15.485], [9.198, 8.253, 16.117], [3.354, 9.504, 16.381], [-0.056, 5.199, 13.315]]}, "run_times": ["melt and quench of 2 cells with the learned potential PET-MAD, 64 runs (164 atoms): 2,331 to 5,961 s each on 4 vCPUs (AMD EPYC, Intel Xeon).", "r²SCAN relaxation, 128 runs (164 atoms): 110 to 1,378 s each on 16 vCPUs (AMD EPYC, Intel Xeon).", "HSE06 single point, 4 runs (164 atoms): 411 to 694 s each on 16 vCPUs (AMD EPYC, Intel Xeon)."]}